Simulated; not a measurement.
{"material": "amorphous SiO₂/largely crystalline HfO₂ with an oxide layer of 50% Ac and 50% Sn", "family": "dipole layers between amorphous silica and largely crystalline hafnia", "design": {"dopant": "Ac", "codopant": "Sn", "share": 50}, "added_cations_1e14_per_cm2": {"Ac": 3.63, "Sn": 3.63}, "method": "Learned potentials made this structure. NEP89 quenched the two films, and PET-MAD relaxed them, and then, with every mass set to 25 u, melted the middle of the stack at 5000 K, held it at 3200 K for 4.5 ps, cooled it to 1400 K in 9 ps and then to 100 K, and relaxed it. r²SCAN at 500 eV (PAW, Γ point, dipole correction) then relaxed it for up to 12 steps, towards 0.12 eV/Å. Atoms tagged 0 stayed where the potentials put them, and those tagged 2 moved as one body. The undoped stacks' and crystalline oxides' values were calculated beforehand in the DFT code, with the same PAW files. A threshold shift is the vacuum step of a blank, which is the same stack with a layer of HfO₂, less this stack's.", "check_against_measurements": "This method missed its check: for six elements, differences between mean shifts were 0.32 V off, where 0.25 was allowed and predicting no change gives 0.44. That supports a large change's direction, and not its size. The other quantities are unchecked. No measured shift was compared for Ac. No measured shift was compared for Sn.", "limits": "There is no silicon channel, gate metal or fixed charge, and the layer was put at the interface by hand. The potentials have no explicit long-range electrostatics. PET-MAD's energies favour large dipoles more than r²SCAN's do, so it probably exaggerates differences between layers. The slab's free faces can set its gap. The melt's height is fixed by an assumed volume for each oxide, which the added thickness mostly repeats.", "note": "This is one small glass. Its step scatters from glass to glass by 0.6 to 1.2 V, depending on the layer, so only the mean of many is a prediction. A state's shares are as the DFT code divides it among the atoms, and another division would give other shares.", "zero_of_the_shifts": "The blank only adds HfO₂ to HfO₂, which should shift nothing, yet its vacuum step lies 0.26 ± 0.05 V from that of the stack with no layer, for an unknown cause. So the zero of these shifts is unsure by about that much, and those from the blank were mostly more negative than the measured ones.", "threshold_shift_of_all_cells_V": {"mean": -0.503, "standard_error": 0.077, "cells": 111, "mean_from_the_stack_with_no_layer": -0.244}, "r2SCAN": {"vacuum_step_hafnia_less_silica_eV": -1.924, "slab_gap_eV": 2.908, "highest_filled_state_shares": {"O": 0.92, "Si": 0.04, "Hf": 0.0, "Sn": 0.0, "Ac": 0.04}, "lowest_empty_state_shares": {"O": 0.58, "Si": 0.02, "Hf": 0.03, "Sn": 0.35, "Ac": 0.01}, "threshold_shift_V": 0.029, "largest_force_left_eV_per_angstrom": 0.079, "dopants": {"Ac": {"effective_coordination_number": 5.8, "oxygen_bond_angstrom": 2.557, "share_of_its_oxygens_on_Si": 0.52, "share_of_its_oxygens_on_Hf": 0.52}, "Sn": {"effective_coordination_number": 4.99, "oxygen_bond_angstrom": 2.018, "share_of_its_oxygens_on_Si": 0.38, "share_of_its_oxygens_on_Hf": 0.44}}, "Si_O_Si_bridges": 41, "oxygens_on_one_Si": 14, "O_O_bonds": 0}, "structure_from_the_learned_potentials": {"cell_angstrom": [10.5, 10.5, 30.0], "elements": "O O O O Si Si O Si Si Si Si O O Si O O O O Si O O O Si O O O Si Si O Si Si Si Si O O O O Si O O O Si O Si O O O O Si O O O O O O Si Si O Si O O O O O Si O O O O Si O O Hf O O O O O O O O O O O O O O Hf O Hf O Hf O O Hf O O O O O Hf Hf O Hf O O O O O Hf O Hf Hf Hf O Hf O Hf O Hf O O O O O O Hf Hf Hf O Hf O O O Hf Hf Hf O O O O Hf Hf O O O O Sn O Sn O O Sn Ac Ac O O O O O Ac O Ac O Sn O", "tags": "1110011010111111010010010010010001010111011110111000001101001110101001011121111211222112221122121211212122222221122212121212111222121121211211121111111111111111111111", "positions_angstrom": [[0.362, 6.056, 13.635], [3.229, 2.773, 11.608], [4.951, 6.295, 13.475], [1.158, 9.436, 7.442], [10.282, 9.322, 8.248], [4.658, 6.145, 15.108], [6.675, 0.078, 12.693], [3.871, 9.848, 6.756], [1.066, 9.563, 15.858], [7.702, 5.45, 6.708], [3.762, 0.25, 9.642], [4.327, 6.886, 10.945], [2.536, 7.097, 12.755], [9.994, 8.745, 11.257], [4.847, 8.68, 12.84], [1.16, 2.788, 10.053], [6.388, 6.367, 6.508], [0.083, 9.671, 12.454], [8.786, 3.986, 9.101], [4.925, 8.612, 6.586], [1.44, 5.048, 11.39], [4.45, 1.598, 9.078], [5.206, 7.167, 7.269], [6.851, 2.195, 14.401], [5.641, 7.363, 8.834], [8.546, 9.056, 5.668], [4.101, 7.265, 12.463], [4.771, 2.083, 7.564], [7.656, 3.997, 5.973], [1.171, 4.395, 9.908], [1.164, 9.407, 5.83], [3.706, 4.853, 8.164], [9.131, 0.048, 6.071], [4.871, 4.898, 9.307], [3.899, 6.18, 7.229], [8.085, 3.651, 10.513], [9.299, 10.493, 7.701], [7.234, 4.506, 11.617], [7.839, 10.234, 14.924], [4.209, 0.648, 13.365], [9.624, 7.906, 7.788], [0.147, 0.556, 13.264], [5.617, 5.963, 20.036], [7.616, 0.918, 13.81], [4.799, 10.199, 10.781], [0.422, 7.996, 5.422], [1.058, 1.623, 12.476], [6.742, 5.92, 10.909], [5.465, 6.244, 9.981], [3.931, 3.467, 7.333], [6.352, 2.299, 7.432], [4.395, 0.877, 6.521], [0.125, 0.099, 5.365], [2.744, 9.601, 5.572], [8.487, 8.406, 11.614], [1.977, 1.92, 11.16], [9.46, 7.758, 6.152], [10.334, 9.443, 9.842], [7.792, 2.586, 6.779], [8.871, 6.288, 5.932], [6.028, 3.694, 12.202], [9.138, 1.23, 13.305], [8.238, 5.139, 12.776], [8.246, 1.367, 5.789], [5.061, 10.273, 12.372], [8.867, 2.793, 7.99], [10.199, 4.725, 9.363], [2.251, 5.004, 8.863], [7.91, 5.144, 8.313], [1.158, 6.394, 12.224], [3.472, 9.816, 8.344], [2.37, 0.523, 10.418], [1.999, 2.386, 19.406], [3.244, 4.125, 19.002], [1.51, 9.406, 24.632], [8.29, 7.667, 19.048], [3.144, 5.56, 15.193], [1.222, 6.416, 17.414], [5.487, 8.236, 18.679], [6.752, 5.907, 24.635], [3.154, 9.529, 20.847], [6.058, 3.765, 18.222], [1.824, 7.655, 22.816], [9.567, 9.41, 24.583], [9.564, 5.915, 24.59], [5.709, 9.382, 20.891], [0.744, 3.886, 18.61], [5.604, 0.658, 24.204], [4.354, 4.165, 22.622], [8.196, 5.911, 23.113], [0.508, 2.482, 20.796], [4.49, 7.693, 20.422], [4.354, 0.658, 22.618], [7.08, 4.16, 22.82], [6.241, 3.065, 16.273], [7.079, 0.659, 22.819], [2.896, 7.664, 19.065], [4.31, 5.918, 24.581], [8.527, 5.786, 21.032], [8.183, 4.169, 16.082], [5.608, 4.159, 24.207], [4.627, 0.667, 20.554], [7.078, 7.66, 22.822], [4.645, 4.285, 20.47], [1.827, 0.658, 22.815], [9.606, 0.659, 22.629], [9.566, 2.409, 24.584], [6.753, 9.41, 24.635], [1.825, 4.162, 22.81], [2.942, 9.407, 23.099], [4.311, 9.41, 24.572], [9.915, 0.598, 20.517], [2.032, 9.58, 19.045], [0.362, 0.657, 24.21], [9.606, 4.162, 22.63], [5.604, 7.659, 24.208], [2.318, 9.773, 16.924], [0.362, 4.158, 24.211], [3.216, 5.888, 20.952], [0.36, 7.656, 24.214], [0.405, 9.102, 20.176], [1.508, 5.904, 24.634], [8.504, 9.412, 21.011], [1.509, 2.411, 24.627], [8.582, 0.535, 19.017], [3.22, 2.367, 20.99], [7.194, 2.317, 19.208], [2.945, 5.909, 23.102], [8.194, 9.409, 23.112], [4.312, 2.41, 24.572], [9.771, 4.155, 20.515], [6.753, 2.409, 24.631], [5.964, 0.609, 18.995], [7.232, 9.429, 17.288], [8.196, 2.409, 23.11], [9.569, 7.54, 20.546], [2.943, 2.411, 23.097], [5.73, 2.54, 20.624], [8.471, 2.377, 20.914], [9.607, 7.656, 22.629], [0.422, 5.958, 20.264], [2.01, 5.791, 19.079], [7.123, 9.388, 19.372], [4.354, 7.658, 22.62], [0.827, 0.77, 19.028], [10.24, 9.401, 16.779], [8.363, 6.82, 15.269], [1.355, 6.335, 15.486], [5.603, 4.914, 15.566], [9.064, 5.146, 14.537], [10.072, 1.688, 16.6], [5.121, 7.49, 15.849], [9.822, 3.511, 17.156], [4.306, 3.004, 13.545], [6.786, 6.35, 17.69], [0.202, 4.591, 15.633], [3.348, 0.75, 18.919], [4.661, 1.938, 16.061], [0.369, 7.375, 11.262], [7.421, 1.757, 17.163], [7.352, 8.017, 13.527], [1.419, 8.22, 15.028], [4.873, 10.141, 16.699], [8.664, 3.873, 18.803], [8.729, 0.194, 16.812], [0.83, 0.219, 14.706]]}, "structure_after_r2SCAN": {"cell_angstrom": [10.5, 10.5, 30.0], "elements": "O O O O Si Si O Si Si Si Si O O Si O O O O Si O O O Si O O O Si Si O Si Si Si Si O O O O Si O O O Si O Si O O O O Si O O O O O O Si Si O Si O O O O O Si O O O O Si O O Hf O O O O O O O O O O O O O O Hf O Hf O Hf O O Hf O O O O O Hf Hf O Hf O O O O O Hf O Hf Hf Hf O Hf O Hf O Hf O O O O O O Hf Hf Hf O Hf O O O Hf Hf Hf O O O O Hf Hf O O O O Sn O Sn O O Sn Ac Ac O O O O O Ac O Ac O Sn O", "tags": "1110011010111111010010010010010001010111011110111000001101001110101001011121111211222112221122121211212122222221122212121212111222121121211211121111111111111111111111", "positions_angstrom": [[0.354, 5.928, 13.624], [3.211, 2.755, 11.588], [4.938, 6.163, 13.447], [1.158, 9.436, 7.442], [10.282, 9.322, 8.248], [4.677, 5.962, 15.077], [6.712, -0.061, 12.66], [3.871, 9.848, 6.756], [1.098, 9.356, 15.832], [7.702, 5.45, 6.708], [3.784, 0.237, 9.643], [4.286, 6.805, 10.923], [2.529, 7.011, 12.764], [10.038, 8.688, 11.228], [4.888, 8.556, 12.788], [1.144, 2.742, 10.052], [6.388, 6.367, 6.508], [0.164, 9.562, 12.442], [8.786, 3.986, 9.101], [4.925, 8.612, 6.586], [1.428, 4.98, 11.382], [4.45, 1.598, 9.078], [5.206, 7.167, 7.269], [6.885, 2.03, 14.395], [5.641, 7.363, 8.834], [8.546, 9.056, 5.668], [4.09, 7.161, 12.452], [4.771, 2.083, 7.564], [7.656, 3.997, 5.973], [1.176, 4.351, 9.894], [1.164, 9.407, 5.83], [3.706, 4.853, 8.164], [9.131, 0.048, 6.071], [4.899, 4.881, 9.279], [3.899, 6.18, 7.229], [8.092, 3.647, 10.51], [9.299, 10.493, 7.701], [7.22, 4.464, 11.62], [7.794, 10.039, 14.912], [4.228, 0.518, 13.317], [9.624, 7.906, 7.788], [0.207, 0.428, 13.276], [5.7, 5.668, 20.072], [7.635, 0.743, 13.804], [4.834, 10.134, 10.74], [0.422, 7.996, 5.422], [1.066, 1.547, 12.492], [6.72, 5.904, 10.944], [5.465, 6.227, 9.971], [3.931, 3.467, 7.333], [6.352, 2.299, 7.432], [4.395, 0.877, 6.521], [0.125, 0.099, 5.365], [2.744, 9.601, 5.572], [8.52, 8.38, 11.55], [1.972, 1.879, 11.164], [9.46, 7.758, 6.152], [10.385, 9.423, 9.836], [7.792, 2.586, 6.779], [8.871, 6.288, 5.932], [6.05, 3.617, 12.209], [9.18, 1.054, 13.362], [8.224, 5.087, 12.792], [8.246, 1.367, 5.789], [5.099, 10.16, 12.333], [8.867, 2.793, 7.99], [10.209, 4.702, 9.343], [2.251, 5.004, 8.863], [7.91, 5.144, 8.313], [1.149, 6.317, 12.221], [3.472, 9.816, 8.344], [2.398, 0.488, 10.432], [2.082, 2.058, 19.36], [3.325, 3.805, 18.973], [1.599, 9.064, 24.614], [8.376, 7.37, 19.061], [3.165, 5.367, 15.174], [1.223, 6.155, 17.402], [5.547, 7.946, 18.687], [6.842, 5.566, 24.617], [3.22, 9.206, 20.83], [6.136, 3.502, 18.255], [1.914, 7.314, 22.797], [9.657, 9.069, 24.564], [9.654, 5.573, 24.571], [5.788, 9.054, 20.911], [0.863, 3.563, 18.493], [5.694, 0.316, 24.185], [4.444, 3.823, 22.604], [8.286, 5.569, 23.095], [0.588, 2.195, 20.742], [4.571, 7.36, 20.394], [4.444, 0.316, 22.599], [7.17, 3.818, 22.801], [6.273, 2.861, 16.272], [7.169, 0.317, 22.801], [2.958, 7.323, 19.045], [4.4, 5.576, 24.562], [8.62, 5.451, 21.024], [8.241, 3.942, 16.083], [5.698, 3.818, 24.188], [4.688, 0.343, 20.542], [7.168, 7.318, 22.803], [4.741, 3.984, 20.42], [1.917, 0.316, 22.797], [9.696, 0.317, 22.611], [9.656, 2.067, 24.566], [6.843, 9.068, 24.617], [1.915, 3.82, 22.791], [3.032, 9.065, 23.081], [4.401, 9.068, 24.554], [9.972, 0.286, 20.481], [2.1, 9.239, 19.022], [0.452, 0.316, 24.192], [9.695, 3.82, 22.612], [5.694, 7.317, 24.189], [2.331, 9.514, 16.924], [0.452, 3.816, 24.192], [3.274, 5.543, 20.928], [0.449, 7.314, 24.195], [0.478, 8.755, 20.14], [1.598, 5.562, 24.615], [8.591, 9.101, 21.003], [1.599, 2.069, 24.608], [8.65, 0.227, 18.978], [3.278, 2.016, 20.965], [7.242, 2.025, 19.184], [3.035, 5.567, 23.084], [8.284, 9.068, 23.093], [4.401, 2.068, 24.553], [9.833, 3.835, 20.491], [6.843, 2.067, 24.612], [6.045, 0.291, 19.027], [7.294, 9.085, 17.296], [8.286, 2.067, 23.091], [9.659, 7.21, 20.526], [3.033, 2.069, 23.079], [5.797, 2.224, 20.62], [8.54, 2.036, 20.901], [9.697, 7.314, 22.611], [0.491, 5.613, 20.204], [2.082, 5.463, 19.026], [7.194, 9.072, 19.387], [4.444, 7.316, 22.601], [0.906, 0.433, 19.04], [10.244, 9.154, 16.697], [8.366, 6.611, 15.29], [1.374, 6.133, 15.47], [5.628, 4.723, 15.53], [9.084, 4.962, 14.535], [10.044, 1.422, 16.559], [5.149, 7.291, 15.836], [9.905, 3.252, 17.095], [4.301, 2.887, 13.557], [6.916, 6.221, 17.5], [0.248, 4.346, 15.56], [3.435, 0.414, 18.883], [4.667, 1.804, 16.066], [0.373, 7.295, 11.247], [7.347, 1.424, 17.136], [7.379, 7.814, 13.416], [1.445, 8.014, 15.004], [4.954, 9.983, 16.718], [8.778, 3.498, 18.776], [8.72, -0.083, 16.777], [0.914, 0.044, 14.701]]}, "run_times": ["melt and quench of 2 cells with the learned potential PET-MAD, 64 runs (166 atoms): 2,729 to 7,114 s each on 4 vCPUs (AMD EPYC, Intel Xeon).", "r²SCAN relaxation, 127 runs (166 atoms): 375 to 3,554 s each on 16 vCPUs (AMD EPYC, Intel Xeon).", "HSE06 single point, 3 runs (166 atoms): 745 to 1,917 s each on 16 vCPUs (AMD EPYC, Intel Xeon)."]}